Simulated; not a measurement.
{"property": "capture of carriers at a defect's level", "host": "bixbyite In₂O₃", "formula": "In2O3", "space_group": "Ia-3", "defect": "Te on a site of O", "symbol": "Te_O", "level": "(+1/0)", "series": ["Capture at the levels of Te_O in bixbyite In₂O₃", "Capture at the (+1/0) level of Te_O in bixbyite In₂O₃, alone and with a neighbouring defect", "Capture at the (+1/0) level of defects on a site of O in bixbyite In₂O₃", "Capture at the (+1/0) level of Te on an anion's site, in several hosts"], "method": "Every value is calculated by DFT, and not measured, in our plane-wave PAW DFT code. Each is under its method's name: the screened hybrid HSE06; DD-r²SCAN, which is r²SCAN with a share of 1/ε∞ = 0.232 of unscreened exact exchange; the middle-range hybrid HISS; or plain r²SCAN, whose gap is too narrow. The cell has 160 sites, on r²SCAN's lattice, with one mean-value k-point and smooth cutoffs centred on 510 eV (HSE06 and HISS) and 540 eV (DD-r²SCAN and r²SCAN). Each charge's start came from a search of many sites, shapes and spins in r²SCAN and HSE06. HSE06 relaxed those starts. To find two states that a downhill path joins, one charge's structure is then given the other charge and relaxed. Each method relaxed both states at those spins, and followed each along the line through the minima, with closed shells kept unpolarised. Lower electronic states were searched for at both minima's structures, and not at the other points. The points take a looser SCF tolerance than the default, which moved a test's energy by under 0.2 meV. Where the carrier leaves its orbital on the defect, the difference of the two curves is extended as a straight line. Levels have Kumagai and Oba's correction (Phys. Rev. B 89, 195205), and count from that method's own band edges. The ions beyond the cell are added, as a second vibration that a point charge displaces, to the relaxation energies, Huang–Rhys factors, light, barriers and cross-sections. Cross-sections follow Alkauskas, Yan and Van de Walle (Phys. Rev. B 90, 075202), on each method's anharmonic curves. All take HSE06's electron–phonon coupling with the bands within 26 meV of the edge, uncorrected for the cell's charge, and a point charge's Sommerfeld factor at HSE06's harmonic mean mass. That analysis is by our own code. There is no spin–orbit coupling, dispersion term, vibrational entropy or narrowing of the gap by vibrations.", "lab_check": {"result": "This kind missed most of the marks that were set before it was compared with measurements. Only its levels passed. The figures are HSE06's, mostly for Si, Ge and GaN, and no gate oxide or silicon nitride was checked.", "levels": "Passed in HSE06 and DD-r²SCAN, and missed in the other two. 55 of 57 were found, and missed by 0.13 eV on average (10% of the gap), and by up to 0.67. DD-r²SCAN's missed by 0.13, HISS's by 0.18 and r²SCAN's by 0.28. Differences within a host missed by 0.14 eV, which is 90% of their mean size, though those over 0.2 eV had the right sign in 93% of pairs. The only three in oxides (Ga₂O₃ and ZnO) were all about 0.4 eV too shallow (34 to 71% of their depth). HSE06's gaps of GaN and AlN are 8% too narrow, and the other hybrids' 5 to 16% too wide. Oxides' gaps may be further off.", "relaxation_energies": "Missed. 20 were too large by 0.17 eV on average (53% of the measured mean), as an offset and not a factor, and the other hybrids' were larger still. In GaN about 0.07 eV of that comes from how the measured ones are defined. Changes within a host were good to 28%, and those over 0.1 eV had the right sign in 96% of pairs. Ten phonon energies were 37% too low, largely as they leave out the ions beyond the cell.", "light": "Missed. All 16 energies were too low, by 0.45 eV on average (17%; DD-r²SCAN's missed by 12% and HISS's by 11%) and by up to 1.3 in ZnO, though changes over 0.2 eV within a host all had the right sign. Ten widths in GaN were within 11% on average, but their order was unreliable.", "cross_sections": "Missed badly. 30 of 44 got a value. The 16 that release under three times their relaxation energy were off by a median factor of 10, and by up to 10⁵. The other 14 were off by a median factor of about 6,000, and by up to 10¹⁰ or more, nearly all too low, as were all 7 at attractive centres.", "barriers": "Missed. The cross-sections' own had a value for only 11, which missed by 0.02 eV on average, or as much as their size. Of the 16 classical barriers on the curves, 8 were under 0.1 eV, and the rest were 0.12 to 2.3 eV. So a high barrier or a small cross-section here doesn't show that the real capture is slow."}, "known_error": "A random sample, of 69 levels of 25 defects, was repeated in HSE06 in a cell about twice as large, at one k-point. In gaps over 2 eV the levels moved by 0.3% of the gap on average, the relaxation energies by 1.5% of their mean and the barriers by 5% of theirs. In narrower gaps those were 1.3%, 7% and 27%, the last mostly in a few cases. Cross-sections typically moved under twofold, but at worst by over 10⁵ (in Ge). By the later, fuller set of those repeats, about one in nine distances between the minima, and one in seven Huang–Rhys factors, moved by 10% or more. Searching 26 crossings in all coordinates changed their barriers by about 20% of their mean, and lowered 5 by over 0.1 eV. In a small cell, VASP's HSE06 repeated 172 sums of the two relaxation energies to 0.3% of their mean in the wider gaps, and to 0.5% in the narrower. In one more it ended in another electronic state, and was 55% higher. A barrier that rests on an extended curve is rough. Searching 47 defects again, with three times the random moves, found a state that was over 0.1 eV lower at 5 of their 154 stable charges (3%), all in oxides.", "definitions": "Q is the mass-weighted distance along the straight line from the higher charge's minimum (x = 0) to the lower's (x = 1). A charge's relaxation energy is its energy at the other's structure above its own minimum. Its phonon energy is from the cell's curvature along Q about that minimum, and its Huang–Rhys factor counts the phonons in its relaxation. A barrier on the curves is the least classical energy at which the two states meet, with the carrier at its band's edge. Tunnelling or a crossing off the line can make a real activation energy far lower, and a repulsive centre's field adds to it. Marcus's is (released − λ)²/4λ, for the mean relaxation energy λ, where the two are within twofold. A capture is inverted if it releases more than the final charge's relaxation energy. Light's energies are vertical ones, between the level and that band's edge. They're given where they lie in the gap and both charges keep the carrier on the defect, and don't show that it glows. A width is at half height, for a Gaussian. It takes one vibration along the line for all those in the cell, and so is narrower than they would give wherever soft and stiff ones both take part. A cross-section is for direct capture by many phonons alone, into one final structure, and is the coefficient over √(3kT/m), with the density-of-states mass. It leaves out capture through excited or hydrogen-like states, other vibrations, Auger capture and light, so a real one can be far larger. The carrier is taken to be in its band, though many oxides trap holes by themselves. A host's atom between the sites, with an empty site beside it, has sometimes just swung aside by about 1 Å, with its bonds whole. A small v is a vacancy.", "notes_with_values_in_HSE06_unless_they_name_another_method": ["In this host HSE06 traps a hole with no defect, about 0.12 eV from its band's edge. So a defect binds one only by as much as its level is deeper than that."], "band_gap_eV": {"HSE06": 2.6, "DD-r²SCAN": 3.52, "HISS": 3.55, "r²SCAN": 1.67}, "level_above_valence_band_eV": {"HSE06": 2.07, "DD-r²SCAN": 2.53, "HISS": 2.47, "r²SCAN": 1.45}, "distance_between_the_minima_u½Å": {"HSE06": 6.0, "DD-r²SCAN": 6.2, "HISS": 6.36, "r²SCAN": 6.2}, "longest_move_of_an_atom_Å": {"HSE06": 0.36, "DD-r²SCAN": 0.38, "HISS": 0.41, "r²SCAN": 0.34}, "part_of_each_relaxation_energy_from_ions_beyond_the_cell_eV": 0.22, "states": [{"charge": 1, "net_spin_μB": 1, "structure_in_HSE06": "One Te lies 0.82 Å from a 4-fold site of O, with 1 O at 2.25 Å and 4 In at 2.55 to 3.06 Å. Of the host's other atoms, these have drawn apart: In–O from 2.14 to 2.95 Å.", "relaxation_energy_eV": {"HSE06": 1.01, "DD-r²SCAN": 1.09, "HISS": 1.19, "r²SCAN": 0.85}, "phonon_energy_meV": {"HSE06": 15, "DD-r²SCAN": 16, "HISS": 17, "r²SCAN": 13}, "Huang_Rhys_factor": {"HSE06": 56.0, "DD-r²SCAN": 59.0, "HISS": 62.0, "r²SCAN": 52.0}}, {"charge": 0, "net_spin_μB": 0, "structure_in_HSE06": "One Te lies 0.46 Å from a 4-fold site of O, with 4 In at 2.52 to 2.73 Å and 6 O at 2.72 to 3.25 Å.", "relaxation_is_a_rough_one_from_an_extended_curve_in": "r²SCAN", "relaxation_energy_eV": {"HSE06": 0.92, "DD-r²SCAN": 1.07, "HISS": 1.22, "r²SCAN": 0.75}, "phonon_energy_meV": {"HSE06": 15, "DD-r²SCAN": 15, "HISS": 16, "r²SCAN": 13}, "Huang_Rhys_factor": {"HSE06": 50.0, "DD-r²SCAN": 59.0, "HISS": 66.0, "r²SCAN": 44.0}}], "electron_capture": {"reaction": "Te_O(+1) + e⁻ → Te_O(0)", "centre": "attractive", "energy_released_eV": {"HSE06": 0.54, "DD-r²SCAN": 0.99, "HISS": 1.08, "r²SCAN": 0.22}, "barrier_on_the_curves_eV": {"HSE06": 0.06, "DD-r²SCAN": 0.0, "HISS": 0.01}, "Marcus's_barrier_eV": {"HSE06": 0.05, "DD-r²SCAN": 0.0, "HISS": 0.0, "r²SCAN": 0.11}, "absorbed_light_that_frees_the_carrier_eV": {"HSE06": 1.55, "DD-r²SCAN": 2.09, "HISS": 2.27, "r²SCAN": 1.07}, "doubts_on_the_cross_section": "With the coupling at Te_O(+1) instead, HSE06 gives 1.2e-17 cm². An attractive centre often captures much faster through its hydrogen-like states.", "direct_multiphonon_cross_section_at_300_K_cm²": {"HSE06": 6.1e-16, "DD-r²SCAN": 6.1e-15, "HISS": 4.9e-15, "r²SCAN": 5.4e-17}, "its_range_among_the_hybrids_in_decades": 1.0, "in_HSE06": {"coupling_eV_per_u½Å": 0.004, "coupling_taken_at": "Te_O(0)", "Sommerfeld_factor_at_300_K": 7.3, "coefficient_at_300_K_cm³_per_s": 1.5e-08, "cross_section_cm²": {"150 K": 4.7e-16, "450 K": 6.1e-16}, "its_activation_energy_near_300_K_eV": 0.0}}, "hole_capture": {"reaction": "Te_O(0) + h⁺ → Te_O(+1)", "centre": "neutral", "energy_released_eV": {"HSE06": 2.07, "DD-r²SCAN": 2.53, "HISS": 2.47, "r²SCAN": 1.45}, "barrier_rests_on_an_extended_curve_in": "HSE06, DD-r²SCAN and HISS", "Marcus's_barrier_eV": {"HSE06": 0.31, "DD-r²SCAN": 0.48, "HISS": 0.33, "r²SCAN": 0.13}, "emitted_light_eV": {"HSE06": 1.06, "DD-r²SCAN": 1.43, "HISS": 1.28, "r²SCAN": 0.6}, "its_width_at_0_K_eV": {"HSE06": 0.36, "DD-r²SCAN": 0.37, "HISS": 0.38, "r²SCAN": 0.34}, "doubts_on_the_cross_section": "With the coupling at Te_O(0) instead, HSE06 gives 3.7e-21 cm².", "direct_multiphonon_cross_section_at_300_K_cm²": {"HSE06": 5.9e-20, "DD-r²SCAN": 2.8e-23, "HISS": 1.2e-21, "r²SCAN": 5.2e-17}, "its_range_among_the_hybrids_in_decades": 3.3, "in_HSE06": {"coupling_eV_per_u½Å": 0.0032, "coupling_taken_at": "Te_O(+1)", "Sommerfeld_factor_at_300_K": 1.0, "coefficient_at_300_K_cm³_per_s": 3.1e-13, "cross_section_cm²": {"150 K": 8.1e-21, "450 K": 3.3e-19}, "its_activation_energy_near_300_K_eV": 0.1}}, "agreement_between_methods": {"the_level_lies": {"in the gap's upper half": "HSE06, DD-r²SCAN, HISS and r²SCAN"}, "the_lower_barrier_on_the_curves_is": {"the electron's": "HSE06, DD-r²SCAN and HISS", "neither, within 0.05 eV or both too high": "r²SCAN"}, "the_electron's_capture_is": {"not inverted": "HSE06, DD-r²SCAN, HISS and r²SCAN"}, "the_hole's_capture_is": {"inverted": "HSE06, DD-r²SCAN, HISS and r²SCAN"}, "range_of_λ_among_the_hybrids_as_percent_of_its_mean": 22}, "atoms_in_HSE06": {"orbital_that_takes_the_carrier": "By Löwdin's projections at x = 0.5 and one k-point, which can make like atoms differ, it has 34% on Te1 (mostly p), 24% on O1 (mostly p), 7% on In4 (mostly s) and 6% on O3 (mostly p), and 4% on the half of the atoms that is furthest from the defect.", "bonds_and_near_distances_that_change_most_Å_from_+1_to_0": ["O1–Te1 2.253 → 2.718", "In4–Te1 3.061 → 2.726", "In5–Te1 3.371 → 3.572", "Te1–In6 3.429 → 3.623", "In4–O2 2.282 → 2.448", "In7–O1 2.221 → 2.097"], "columns": "atom | place at x = 0, in Å from the defect's middle | move to x = 1, in Å | moments at x = 0 and 1, in μB | Bader charges likewise", "nearest_atoms": ["Te1 | 0.00 0.00 0.00 | 0.00 0.23 -0.28 | 0.34 0.00 | -0.22 -0.51", "O1 | 0.04 -1.53 1.65 | -0.15 -0.06 0.08 | 0.25 0.00 | -1.22 -1.31", "In1 | -2.46 -0.50 0.46 | 0.23 -0.08 0.11 | 0.02 0.00 | 1.73 1.74", "In2 | 1.44 -0.53 -2.24 | 0.05 0.01 -0.07 | 0.02 0.00 | 1.84 1.82", "In3 | 1.49 2.27 0.25 | 0.02 0.06 0.01 | 0.01 0.00 | 1.85 1.81", "In4 | -1.33 1.75 -2.12 | 0.05 0.01 0.00 | 0.08 0.00 | 1.85 1.76", "O2 | -3.06 1.03 -0.83 | -0.04 -0.12 0.11 | 0.02 0.00 | -1.30 -1.32", "O3 | -0.12 3.18 -1.09 | 0.01 0.14 -0.03 | 0.05 0.00 | -1.30 -1.32", "In5 | 1.35 -0.49 3.05 | -0.10 0.00 -0.06 | 0.01 0.00 | 1.97 1.97", "In6 | 1.34 -3.06 0.77 | -0.09 0.06 0.02 | 0.01 0.00 | 1.97 1.96", "In7 | -1.27 -2.69 3.02 | 0.01 -0.04 0.05 | 0.01 0.00 | 1.98 1.97"]}, "curves_in_HSE06": {"columns": "x | Q in u½Å | the cell's energy in eV above its own minimum, of Te_O(+1) | of Te_O(0). Brackets mark a point that the curve leaves out, as one charge's electrons are changing their state there or before it, and a dash one that wasn't obtained.", "points": ["-1.33 | -8.00 | 2.628 | –", "-1.24 | -7.45 | 2.042 | –", "-0.76 | -4.56 | 0.560 | (1.469)", "-0.40 | -2.38 | 0.162 | (1.090)", "0.00 | 0.00 | 0.000 | 0.702", "0.25 | 1.50 | 0.057 | 0.437", "0.50 | 3.00 | 0.217 | 0.209", "0.75 | 4.50 | 0.464 | 0.055", "1.00 | 6.00 | 0.789 | 0.000", "1.40 | 8.41 | 1.470 | 0.170", "1.74 | 10.44 | (2.181) | 0.637", "2.06 | 12.36 | – | 1.440", "2.37 | 14.20 | – | 2.646"]}, "host_crystal": {"primitive_cell_Å": ["5.0785 5.0785 5.0785", "5.0785 -5.0785 -5.0785", "-5.0785 5.0785 -5.0785"], "supercell_matrix": [[-1, 1, 0], [-1, -1, -2], [-1, -2, -1]], "nearest_image_Å": 14.4, "means_over_directions_in_r²SCAN": {"optical_permittivity": 4.31, "static_permittivity": 10.5, "mean_longitudinal_optical_phonon_meV": 70}, "masses_of_one_band_and_valley_in_HSE06": {"electron": {"density_of_states": 0.22, "harmonic_mean": 0.22}, "hole": {"density_of_states": 5.0, "harmonic_mean": 4.4}}}, "notes_on_the_results": {"notes_with_values_in_HSE06_unless_they_name_another_method": ["Te_O(+1) is never the lowest charge (a negative U), by at least 0.12 eV: +2 and 0 are equal at 2.19 eV from the valence band's edge."]}, "run_times": ["HSE06 relaxation and search for lower electronic states in our DFT code, 3 runs (160 atoms): 23 to 24 s each on one H100.", "HSE06 in our DFT code: both charges' relaxations, the points of both curves, and the searches for lower electronic states (160 atoms): 195 s on one H100.", "HSE06 relaxation of the perfect supercell, and band edges in the primitive cell, in our DFT code (160 atoms): 18 s on one H200.", "HSE06 electron–phonon couplings with the band edges in our DFT code (160 atoms): 243 s on one H100.", "DD-r²SCAN in our DFT code: both charges' relaxations, the points of both curves, and the searches for lower electronic states (160 atoms): 253 s on one H100.", "DD-r²SCAN relaxation of the perfect supercell, and band edges in the primitive cell, in our DFT code (160 atoms): 17 s on one H100.", "HISS in our DFT code: both charges' relaxations, the points of both curves, and the searches for lower electronic states (160 atoms): 238 s on one H100.", "HISS relaxation of the perfect supercell, and band edges in the primitive cell, in our DFT code (160 atoms): 38 s on one H200.", "r²SCAN in our DFT code: both charges' relaxations, the points of both curves, and the searches for lower electronic states (160 atoms): 941 s on 32 vCPUs (AMD EPYC 9755).", "r²SCAN relaxation of the perfect supercell, and band edges in the primitive cell, in our DFT code (160 atoms): 28 s on 32 vCPUs (AMD EPYC)."]}